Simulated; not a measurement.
{"formula": "NaZnVF6", "space_group": "P-31c", "property": "orbital make-up of the electronic states", "method": {"name": "r²SCAN+U (U = 1 eV on V), with Löwdin's projections of the states", "program": "our DFT code", "known_error": "In our tests on eleven compounds of Cr to Ni, VASP's U, which acts on other orbitals than our DFT code's, gave the d states 1 to 9 points more of the valence edge, in one made the lowest empty state another band's, and moved the d states' centre up by up to 0.4 eV and the anion's p down by up to 0.6 in the five where those were compared, while another choice of orbitals often changes a share by 10 to 60% of itself."}, "notes": ["Our DFT code projects the states on free atoms' orbitals, made orthogonal by Löwdin's method, and our own script averages over energy, so counts and shares are approximate.", "A shell's centre is the mean energy of the middle 80% of its filled states, over all its element's atoms, and its marks are the means around their 10% and 90% points. Its count includes its share of the bonds, so a formally empty shell has one too.", "What a shell has below the lowest energy that is counted, as in the 2s bands of N, O and F, is left out, so its count can be short.", "In our tests against measurement (in arXiv:1505.05245 and arXiv:2007.11150), r²SCAN put the d states of Zn and Cd 1.6 to 3.2 eV too high.", "Energies are from the valence-band top, and states are counted down to −12 eV, or −17 for Zn 3d. A shell may have gaps between its marks, so its centre is a mean and needn't be a level. Weight in a distant band can pull a mark far out, and the centre too.", "The U lowers the filled states of the shell that it acts on and raises the empty ones, so these figures depend on its size.", "The shares of the highest filled and the lowest empty state are means over any states that are degenerate with them. Those within 0.3 eV can differ, since a flatter band nearby can outweigh that state.", "The rest of the states lies in shells that aren't named, such as most elements' outer s, or in no orbital, as between the atoms. Most metals' empty p shells aren't projected on, so their neighbours' counts and shares take in part of that weight.", "The remaining notes are on the crystal's structure and ground state.", "In our tests on five chlorides and bromides, the gap in r²SCAN with a U was up to 1.5 eV too narrow. We have tested no fluoride, whose gap may be several eV too narrow.", "r²SCAN+U can choose the wrong magnetic order, or give one to a crystal that really has none."], "caution": "The crystal's structure or ground state is in some doubt; see the notes after the results.", "structure": {"cell": {"a": 5.263, "c": 9.563}, "sites": [["Na", "2b", 0, 0, 0], ["Zn", "2c", "1/3", "2/3", 0.25], ["V", "2d", "2/3", "1/3", 0.25], ["F", "12i", 0.0126, 0.3639, 0.6403]], "relaxed_in": "r²SCAN+U (U = 1 eV on V)", "starting_structure": "a calculated one from the Alexandria database"}, "values": {"filled_shells": {"Zn 3d": {"electrons_per_atom": 10.0, "centre_eV": -5.0, "lower_mark_eV": -6.4, "upper_mark_eV": -2.8}, "V 3d": {"electrons_per_atom": 2.9, "centre_eV": -2.27, "lower_mark_eV": -6.2, "upper_mark_eV": 0.0}, "F 2p": {"electrons_per_atom": 5.7, "centre_eV": -4.68, "lower_mark_eV": -6.3, "upper_mark_eV": -3.2}}, "shares_within_0.3_eV_of_the_valence_band_top_percent": {"V 3d": 80, "F 2p": 18, "the rest": 2}, "shares_within_0.3_eV_of_the_conduction_band_bottom_percent": {"V 3d": 89, "F 2p": 9, "the rest": 2}, "shares_of_the_highest_filled_state_percent": {"V 3d": 78, "F 2p": 21, "the rest": 1}, "shares_of_the_lowest_empty_state_percent": {"V 3d": 89, "F 2p": 6, "the rest": 5}, "other_spins_edge_below_the_valence_band_top_eV": 2.54, "other_spins_edge_above_the_conduction_band_bottom_eV": 1.19, "top_and_bottom_have_opposite_spins": false}, "ground_state": {"method": "r²SCAN+U", "program": "our DFT code", "energy_above_hull_meV_per_atom": 20, "magnetic_order": "ferromagnetic", "kind_of_order_is_decided_in_this_method": false}, "notes_on_the_results": {"notes": ["The remaining notes are on the crystal's structure and ground state.", "The magnetic order is undecided, since the lowest states are too close to rank with confidence.", "The electrons with a U may settle in several states, and this is the lowest that a search found in this cell."]}, "run_times": {"this_property": ["Our DFT code, r²SCAN+U single point with density of states (18 atoms, 108 k-points, 864-point k-mesh for the density of states, spin-polarised): 39 s on 16 vCPUs (Intel Xeon)."]}}